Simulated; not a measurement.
{"formula": "Ca3Mn2AmO8", "space_group": "P4mm", "property": "band gap", "method": {"name": "HSE06, without phonons or spin–orbit coupling", "program": "dft", "known_error": "In our tests HSE06 left no gap in two magnets that are measured to have one of about 1 eV or more."}, "notes": ["The calculation keeps the crystal's symmetry, so it could miss a gap that needs orbitals or charges to order, or atoms to pair.", "The remaining notes are on the crystal's structure and ground state.", "Nearly all the compounds of Am from which the hull is built are copies of like elements' compounds, so a missing competing phase is likelier than usual.", "A partly filled 5f shell has several states in r²SCAN, and a calculation can end in one that is up to 0.1 eV per atom above the lowest, with another gap and another ranking of the magnetic orders. In our tests against measurement, r²SCAN bound trivalent americium too weakly, by about 0.8 eV for each Am atom, and tetravalent by 0.4. So it can make americium divalent where it really isn't.", "The ground state's moments on americium are the spins alone, without the orbital moments that spin–orbit coupling brings. In trivalent americium, the usual kind, the orbital moment cancels the spin, so americium may really have no moment.", "r²SCAN puts the filled 5f levels of americium too high and the empty ones too low, which can close a gap, and then makes its magnetic order unreliable.", "r²SCAN+U can choose the wrong magnetic order, or give one to a crystal that really has none."], "caution": "The crystal's structure or ground state is in some doubt; see the notes after the results.", "structure": {"cell": {"a": 3.792, "c": 11.778}, "sites": [["Ca", "1a", 0, 0, 0], ["Ca", "1a", 0, 0, 0.2761], ["Ca", "1b", 0.5, 0.5, 0.4863], ["Mn", "1a", 0, 0, 0.6288], ["Mn", "1b", 0.5, 0.5, 0.1377], ["Am", "1b", 0.5, 0.5, 0.7798], ["O", "1a", 0, 0, 0.4692], ["O", "1a", 0, 0, 0.8011], ["O", "1b", 0.5, 0.5, 0.299], ["O", "1b", 0.5, 0.5, 0.967], ["O", "2c", 0.5, 0, 0.1334], ["O", "2c", 0.5, 0, 0.6364]], "relaxed_in": "r²SCAN+U (U = 1.7 eV on Mn)", "starting_structure": "a guess, made by putting other elements into another crystal's structure, with its cell estimated from like compounds, by learned potentials and a fit to DFT's volumes"}, "values": {"band_gap_eV": 0.0, "sizes_of_the_largest_moments_within_atomic_spheres_μB": {"Am": 5.26, "Mn": 3.05}}, "ground_state": {"method": "r²SCAN+U", "program": "dft", "energy_above_hull_meV_per_atom": 52, "band_gap_eV": 0.0, "band_gap_with_spin_orbit_eV": 0.0, "magnetic_order": "ferrimagnetic", "kind_of_order_is_decided_in_this_method": false}, "notes_on_the_results": {"notes": ["Neither spin has a gap at the Fermi level in HSE06.", "The remaining notes are on the crystal's structure and ground state.", "The magnetic order is undecided, since the lowest states are too close to rank with confidence.", "The crystal comes out as a metal with its U, which suits insulators: a U favours moments, and an order of charges or orbitals that would open a gap can be missed."]}, "run_times": {"this_property": ["HSE06 single point with band energies, 4 runs (14 atoms, 96 k-points, bands at 4 k-points, spin-polarised): 5.8 to 16 min each on 16 vCPUs (Intel Xeon), summing to 43 min.", "PBEsol+U single point, 7 runs (14 atoms, 18 k-points, spin-polarised): 15 to 25 s each on 4 vCPUs, summing to 2.3 min.", "PBEsol+U search for the lowest filling of the orbitals (14 atoms, 18 k-points, spin-polarised, light settings): 91 s on 4 vCPUs (Intel Xeon).", "Together these used 12 vCPU-hours."]}}